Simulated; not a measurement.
{"series": "OH replaced by Cl, on a rearranged form of hydroxylated β-Ga₂O₃(010), with terminal OH and bridging OH", "what_changes": "the coverage", "about": "These values are gathered from the members' own records, and the series may have further members that aren't given here. A pair of members is compared in the methods that have both. The methods disagree on it if two put it in opposite orders, each by more than any stated margin, and it's otherwise too close to tell if one is within that margin. Signs are counted likewise. A percentage is null where the mean size is within the margin. Agreement between methods doesn't show that they're right.", "quantities": [{"quantity": "the mean energy of OH(surface) + HCl(g) → Cl(surface) + H₂O(g), in eV", "methods_and_checks": ["r²SCAN+rVV10, on the lowest structures that a search on learned potentials and DFT's relaxations found. A mean or a change counts from the starting surface. RPBE, rev-vdW-DF2 and HSE06 are single points on the r²SCAN+rVV10 structures and lattice, and of those only rev-vdW-DF2 has dispersion. The cell keeps the untreated lattice, so a modified layer can be strained. Energies have no zero-point, thermal or spin–orbit terms, and none is a barrier. These values haven't been checked against measurements. The starting surface is a rearranged form, which a search with nothing added found below the surface as it was first made."], "members": [{"member": "0.7 per nm², or 1/2 for each (1×1) cell of the unreconstructed face", "note": "The added atoms lie on the surface, and break none of its back bonds.", "r²SCAN+rVV10": -0.47, "RPBE": -0.42, "rev-vdW-DF2": -0.41, "HSE06": -0.47}, {"member": "2.2 per nm², or 3/2 for each (1×1) cell of the unreconstructed face", "note": "The added atoms lie on the surface, and break none of its back bonds. The starting surface had 1 H₂O more.", "r²SCAN+rVV10": -0.41, "RPBE": -0.43, "rev-vdW-DF2": -0.37, "HSE06": -0.45}, {"member": "5.1 per nm², or 7/2 for each (1×1) cell of the unreconstructed face", "note": "Back bonds broken in the cell, besides those of the atoms that were exchanged: 12 (2 of them to the starting surface's bridging OH, NHₓ or F). Added atoms that lie beneath a neighbour: 0. Atoms other than H, N, O, S and halogens that lie over 1.2 Å from the starting places that they best match: 7 Ga (up to 1.9 Å). New bonds among the surface's own atoms: 7 Ga–O. These changes count from the rearranged start. Of the back bonds of the surface as it was first made it breaks fewer (none), so some may only undo that rearrangement. New bonds to the starting surface's terminal groups aren't counted, though those can take part. The starting surface had 3 H₂O more.", "r²SCAN+rVV10": -0.28, "RPBE": -0.35, "rev-vdW-DF2": -0.31, "HSE06": -0.33}, {"member": "7.3 per nm², or 5 for each (1×1) cell of the unreconstructed face", "note": "Back bonds broken in the cell, besides those of the atoms that were exchanged: 9 (1 of them to the starting surface's bridging OH, NHₓ or F). Added atoms that lie beneath a neighbour: 0. Atoms other than H, N, O, S and halogens that lie over 1.2 Å from the starting places that they best match: 7 Ga (up to 1.9 Å). New bonds among the surface's own atoms: 6 Ga–O. These changes count from the rearranged start. Of the back bonds of the surface as it was first made it breaks fewer (none), so some may only undo that rearrangement. New bonds to the starting surface's terminal groups aren't counted, though those can take part. The starting surface had 3 H₂O more.", "r²SCAN+rVV10": -0.15, "RPBE": -0.17, "rev-vdW-DF2": -0.17, "HSE06": -0.16}], "agreement": {"margin": 0.03, "all methods": {"on_each_member's_sign": {"agree": 4, "disagree": 0}, "on_each_pair's_order": {"agree": 5, "disagree": 0, "too_close_to_tell": 1}}, "RPBE against r²SCAN+rVV10": {"on_each_member's_sign": {"agree": 4, "disagree": 0}, "on_each_pair's_order": {"agree": 5, "disagree": 0, "too_close_to_tell": 1}, "mean_difference": -0.015, "mean_absolute_difference_as_percent_of_the_mean_size": 12.2, "mean_absolute_difference_in_changes_between_members_as_percent_of_their_mean_size": 33.0}, "rev-vdW-DF2 against r²SCAN+rVV10": {"on_each_member's_sign": {"agree": 4, "disagree": 0}, "on_each_pair's_order": {"agree": 6, "disagree": 0}, "mean_difference": 0.0125, "mean_absolute_difference_as_percent_of_the_mean_size": 11.5, "mean_absolute_difference_in_changes_between_members_as_percent_of_their_mean_size": 30.3}, "HSE06 against r²SCAN+rVV10": {"on_each_member's_sign": {"agree": 4, "disagree": 0}, "on_each_pair's_order": {"agree": 5, "disagree": 0, "too_close_to_tell": 1}, "mean_difference": -0.025, "mean_absolute_difference_as_percent_of_the_mean_size": 7.6, "mean_absolute_difference_in_changes_between_members_as_percent_of_their_mean_size": 16.5}}}, {"quantity": "the rise of the vacuum level over the slab's inside, in eV", "methods_and_checks": [{"for": ["0.7 per nm², or 1/2 for each (1×1) cell of the unreconstructed face", "2.2 per nm², or 3/2 for each (1×1) cell of the unreconstructed face"], "about": "r²SCAN+rVV10, on the lowest structures that a search on learned potentials and DFT's relaxations found. A mean or a change counts from the starting surface. RPBE, rev-vdW-DF2 and HSE06 are single points on the r²SCAN+rVV10 structures and lattice, and of those only rev-vdW-DF2 has dispersion. The cell keeps the untreated lattice, so a modified layer can be strained. Energies have no zero-point, thermal or spin–orbit terms, and none is a barrier. These values haven't been checked against measurements. The starting surface is a rearranged form, which a search with nothing added found below the surface as it was first made."}, {"for": ["5.1 per nm², or 7/2 for each (1×1) cell of the unreconstructed face", "7.3 per nm², or 5 for each (1×1) cell of the unreconstructed face"], "about": "r²SCAN+rVV10, on the lowest structures that a search on learned potentials and DFT's relaxations found. A mean or a change counts from the starting surface. RPBE, rev-vdW-DF2 and HSE06 are single points on the r²SCAN+rVV10 structures and lattice, and of those only rev-vdW-DF2 has dispersion. The cell keeps the untreated lattice, so a modified layer can be strained. Energies have no zero-point, thermal or spin–orbit terms, and none is a barrier. These values haven't been checked against measurements. The starting surface is a rearranged form, which a search with nothing added found below the surface as it was first made. A rebuilt layer's shift of levels depends on the structure that its search ended in, which all the methods share. In 76 such layers a second search moved it by a mean 22% (0.24 eV) in r²SCAN+rVV10, and by up to 2 eV, with a change of sign. It moved 78 plain overlayers' shifts by a mean 4%, and seven of those by 0.05 to 0.5 eV."}], "members": [{"member": "0.7 per nm², or 1/2 for each (1×1) cell of the unreconstructed face", "r²SCAN+rVV10": 0.41, "RPBE": 0.4, "rev-vdW-DF2": 0.39, "HSE06": 0.41}, {"member": "2.2 per nm², or 3/2 for each (1×1) cell of the unreconstructed face", "r²SCAN+rVV10": 0.76, "RPBE": 0.76, "rev-vdW-DF2": 0.71, "HSE06": 0.78}, {"member": "5.1 per nm², or 7/2 for each (1×1) cell of the unreconstructed face", "r²SCAN+rVV10": 1.94, "RPBE": 1.91, "rev-vdW-DF2": 1.82, "HSE06": 1.97}, {"member": "7.3 per nm², or 5 for each (1×1) cell of the unreconstructed face", "r²SCAN+rVV10": 2.25, "RPBE": 2.23, "rev-vdW-DF2": 2.12, "HSE06": 2.29}], "agreement": {"margin": 0.03, "all methods": {"on_each_member's_sign": {"agree": 4, "disagree": 0}, "on_each_pair's_order": {"agree": 6, "disagree": 0}}, "RPBE against r²SCAN+rVV10": {"on_each_member's_sign": {"agree": 4, "disagree": 0}, "on_each_pair's_order": {"agree": 6, "disagree": 0}, "mean_difference": -0.015, "mean_absolute_difference_as_percent_of_the_mean_size": 1.1, "mean_absolute_difference_in_changes_between_members_as_percent_of_their_mean_size": 1.5}, "rev-vdW-DF2 against r²SCAN+rVV10": {"on_each_member's_sign": {"agree": 4, "disagree": 0}, "on_each_pair's_order": {"agree": 6, "disagree": 0}, "mean_difference": -0.08, "mean_absolute_difference_as_percent_of_the_mean_size": 6.0, "mean_absolute_difference_in_changes_between_members_as_percent_of_their_mean_size": 6.0}, "HSE06 against r²SCAN+rVV10": {"on_each_member's_sign": {"agree": 4, "disagree": 0}, "on_each_pair's_order": {"agree": 6, "disagree": 0}, "mean_difference": 0.0225, "mean_absolute_difference_as_percent_of_the_mean_size": 1.7, "mean_absolute_difference_in_changes_between_members_as_percent_of_their_mean_size": 1.9}}}, {"quantity": "the energy to take off GaCl₃(g), in eV", "methods_and_checks": ["r²SCAN+rVV10. Each value is one local removal from the lowest structure that a search found, with ligands from within 5 Å. What stays behind was only relaxed, so a value is an upper bound, and can jump by several eV between members with the atom that was within reach and how well its hole heals. All the methods share those structures, so their agreement doesn't make such a jump a trend in etching. None has been checked against a measurement. RPBE, rev-vdW-DF2 and HSE06 are single points on the r²SCAN+rVV10 structures and lattice, and of those only rev-vdW-DF2 has dispersion. The cell keeps the untreated lattice, so a modified layer can be strained. Energies have no zero-point, thermal or spin–orbit terms, and none is a barrier."], "members": [{"member": "5.1 per nm², or 7/2 for each (1×1) cell of the unreconstructed face", "note": "Bonds cut: 4 Ga–O and 2 Ga–Cl. It had 1 of its 3 ligands, and took 2 from other atoms.", "r²SCAN+rVV10": 3.98, "RPBE": 1.17, "rev-vdW-DF2": 3.17, "HSE06": 2.85}, {"member": "7.3 per nm², or 5 for each (1×1) cell of the unreconstructed face", "note": "Bonds cut: 4 Ga–O and 3 Ga–Cl. It had 1 of its 3 ligands, and took 2 from other atoms.", "r²SCAN+rVV10": 3.59, "RPBE": 0.54, "rev-vdW-DF2": 2.77, "HSE06": 2.28}], "agreement": {"margin": 0.03, "all methods": {"on_each_member's_sign": {"agree": 2, "disagree": 0}, "on_each_pair's_order": {"agree": 1, "disagree": 0}}, "RPBE against r²SCAN+rVV10": {"on_each_member's_sign": {"agree": 2, "disagree": 0}, "on_each_pair's_order": {"agree": 1, "disagree": 0}, "mean_difference": -2.93, "mean_absolute_difference_as_percent_of_the_mean_size": 77.4, "mean_absolute_difference_in_changes_between_members_as_percent_of_their_mean_size": 61.5}, "rev-vdW-DF2 against r²SCAN+rVV10": {"on_each_member's_sign": {"agree": 2, "disagree": 0}, "on_each_pair's_order": {"agree": 1, "disagree": 0}, "mean_difference": -0.815, "mean_absolute_difference_as_percent_of_the_mean_size": 21.5, "mean_absolute_difference_in_changes_between_members_as_percent_of_their_mean_size": 2.6}, "HSE06 against r²SCAN+rVV10": {"on_each_member's_sign": {"agree": 2, "disagree": 0}, "on_each_pair's_order": {"agree": 1, "disagree": 0}, "mean_difference": -1.22, "mean_absolute_difference_as_percent_of_the_mean_size": 32.2, "mean_absolute_difference_in_changes_between_members_as_percent_of_their_mean_size": 46.2}}}]}